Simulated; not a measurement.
{"series": "Films of Ti(0001) between two crystals of Ir(111)", "what_changes": "the film's thickness", "about": "These values are gathered from the members' own records, and the series may have further members that aren't given here. A pair of members is compared in the methods that have both. The methods disagree on it if two put it in opposite orders, each by more than any stated margin, and it's otherwise too close to tell if one is within that margin. Signs are counted likewise. A percentage is null where the mean size is within the margin. Agreement between methods doesn't show that they're right.", "quantities": [{"quantity": "the specific resistance at 300 K, in fΩ m²", "methods_and_checks": ["Landauer transmission at zero bias between perfect leads, by plane-wave DFT, with every method on one structure. The value is 1/G − (1/G₁ + 1/G₂)/2, where G₁ and G₂ are the ballistic conductances of the two leads alone. This method missed its lab check. On sharp joins of 27 pairs of elemental metals, the main method differed from the resistances measured in cold, mostly sputtered multilayers by a factor of 1.8 on average, with 16 too high, and several off by over threefold. A magnet counted by a quarter of the sum of its two spins' resistances. Without the 4 pairs that mix most in those samples the mean factor was 1.6. Where two pairs' measurements differ by over 75%, it ordered them rightly 83% of the time. Through a layer of h-BN it was many orders of magnitude under the one measurement, whose transferred sheet may not have been in clean contact. We found no usable measurement for a conducting liner, a residue or a compound's join."], "members": [{"member": "1 atomic plane of Ti(0001)", "note": "16:13:16 cells of Ir:Ti:Ir, with their closest rows 14° apart and strains of up to 1.8%. The Ti is buckled or distorted, with its atoms 0.4 Å from its crystal's sites on average, and up to 0.7 Å. Other forms, in r²SCAN: 0.91 (0.01 J/m² higher).", "r²SCAN": 0.989, "PBEsol": 0.92, "LAK": 1.04, "PBEsol+SOC": 0.954}, {"member": "2 atomic planes of Ti(0001)", "note": "16:13:16 cells of Ir:Ti:Ir, with their closest rows 14° apart and strains of up to 1.8%. The Ti is partly rebuilt, with its atoms 0.4 Å from its crystal's sites on average, and up to 1.9 Å. r²SCAN's resistance is with spin, and with moments of up to 0.6 μB at or near the film. Without spin the same structure has 1.77 fΩ m² (5% less). PBEsol and LDA lost those moments, which may be an artefact of r²SCAN, so the value without spin is the one to compare across methods. In PBEsol and LDA: some or all of the moments that the run started with faded. The largest moment between the leads is 0.6 μB in r²SCAN, 0.0 μB in PBEsol and 0.0 μB in LDA.", "r²SCAN": 1.87, "PBEsol": 1.64, "LDA": 1.61}, {"member": "4 atomic planes of Ti(0001)", "note": "16:13:16 cells of Ir:Ti:Ir, with their closest rows 14° apart and strains of up to 1.8%.", "r²SCAN": 2.48, "PBEsol": 2.22, "LAK": 2.78, "PBEsol+SOC": 2.28}, {"member": "7 atomic planes of Ti(0001)", "note": "16:13:16 cells of Ir:Ti:Ir, with their closest rows 14° apart and strains of up to 1.8%.", "r²SCAN": 3.97, "PBEsol": 3.62, "LAK": 4.31, "PBEsol+SOC": 3.63}], "agreement": {"margin": 0.02, "all methods": {"on_each_member's_sign": {"agree": 4, "disagree": 0}, "on_each_pair's_order": {"agree": 6, "disagree": 0}}, "PBEsol against r²SCAN": {"on_each_member's_sign": {"agree": 4, "disagree": 0}, "on_each_pair's_order": {"agree": 6, "disagree": 0}, "mean_difference": -0.227, "mean_absolute_difference_as_percent_of_the_mean_size": 9.8, "mean_absolute_difference_in_changes_between_members_as_percent_of_their_mean_size": 9.1}, "LAK against r²SCAN": {"on_each_member's_sign": {"agree": 3, "disagree": 0}, "on_each_pair's_order": {"agree": 3, "disagree": 0}, "mean_difference": 0.23, "mean_absolute_difference_as_percent_of_the_mean_size": 9.3, "mean_absolute_difference_in_changes_between_members_as_percent_of_their_mean_size": 9.7}, "PBEsol+SOC against r²SCAN": {"on_each_member's_sign": {"agree": 3, "disagree": 0}, "on_each_pair's_order": {"agree": 3, "disagree": 0}, "mean_difference": -0.192, "mean_absolute_difference_as_percent_of_the_mean_size": 7.7, "mean_absolute_difference_in_changes_between_members_as_percent_of_their_mean_size": 10.2}}}, {"quantity": "the work of adhesion (the least, where several interfaces were parted), in J/m²", "methods_and_checks": ["Plane-wave DFT, at 0 K, with the other methods as single points. Works of adhesion missed our lab check, on 12 similar pairs, nearly all with Cu. Clean cells at 0 K differed from the measurements, most of which were made hot, by 99% of their size on average (10 too high)."], "members": [{"member": "1 atomic plane of Ti(0001)", "note": "16:13:16 cells of Ir:Ti:Ir, with their closest rows 14° apart and strains of up to 1.8%. The Ti is buckled or distorted, with its atoms 0.4 Å from its crystal's sites on average, and up to 0.7 Å.", "r²SCAN": 5.97, "PBEsol": 6.17, "RPBE": 5.16}, {"member": "2 atomic planes of Ti(0001)", "note": "16:13:16 cells of Ir:Ti:Ir, with their closest rows 14° apart and strains of up to 1.8%. The Ti is partly rebuilt, with its atoms 0.4 Å from its crystal's sites on average, and up to 1.9 Å.", "r²SCAN": 5.45, "PBEsol": 5.58, "RPBE": 4.7}, {"member": "4 atomic planes of Ti(0001)", "note": "16:13:16 cells of Ir:Ti:Ir, with their closest rows 14° apart and strains of up to 1.8%.", "r²SCAN": 5.61, "PBEsol": 5.81, "RPBE": 4.84}, {"member": "7 atomic planes of Ti(0001)", "note": "16:13:16 cells of Ir:Ti:Ir, with their closest rows 14° apart and strains of up to 1.8%.", "r²SCAN": 5.65, "PBEsol": 5.83, "RPBE": 4.87}], "agreement": {"margin": 0.05, "all methods": {"on_each_member's_sign": {"agree": 4, "disagree": 0}, "on_each_pair's_order": {"agree": 5, "disagree": 0, "too_close_to_tell": 1}}, "PBEsol against r²SCAN": {"on_each_member's_sign": {"agree": 4, "disagree": 0}, "on_each_pair's_order": {"agree": 5, "disagree": 0, "too_close_to_tell": 1}, "mean_difference": 0.177, "mean_absolute_difference_as_percent_of_the_mean_size": 3.1, "mean_absolute_difference_in_changes_between_members_as_percent_of_their_mean_size": 14.4}, "RPBE against r²SCAN": {"on_each_member's_sign": {"agree": 4, "disagree": 0}, "on_each_pair's_order": {"agree": 5, "disagree": 0, "too_close_to_tell": 1}, "mean_difference": -0.778, "mean_absolute_difference_as_percent_of_the_mean_size": 13.7, "mean_absolute_difference_in_changes_between_members_as_percent_of_their_mean_size": 11.9}}}]}